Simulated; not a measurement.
{"material": "amorphous Ga₀.₉Mg₀.₁O₁.₄₅ on 4H-SiC", "family": "amorphous insulators on GaN and silicon carbide", "design": {"channel": "4H-SiC", "host": "Ga", "guest": "Mg", "share": 0.1, "nitrogen": 0}, "what": "one periodic stack of amorphous Ga₀.₉Mg₀.₁O₁.₄₅ and 4H-SiC(0001), with two interfaces", "formula": "Ga42Mg5C120H24O80Si120", "method": "Quenched from the melt with the learned potential PET-MAD, and partly relaxed in r²SCAN with the channel's inner planes held. The barriers use this stack's line-up, HSE06 edges for the channel, and dielectric-dependent PBE0 edges for the vibrating glass. The channel is two mirrored halves, whose backs are capped with hydrogen and face each other across a gap.", "check_against_measurements": {"summary": "Barriers for holes were compared with 18 photoemission values from three groups, mostly of simple oxides on GaN. A change of insulator within one group's values was 0.63 eV off, against 1.03 eV for predicting no change, but among the metal oxides alone it was hardly better than predicting no change. Barriers for electrons failed the same check (1.6 eV off, no better than no change), and oxynitrides, the interface's own dipole and the other properties are unchecked.", "properties": {"barrier for holes": {"bar": "missed, with an error in a change of 0.63 eV, where 0.5 was allowed and predicting no change gives 1.03", "least_change_taken_as_resolved": "0.65 eV"}}, "failed": {"barrier for electrons": "an error in a change of 1.63 eV, against a bar of 0.50 and 1.60 for predicting no change"}}, "known_limit": "Against 12 measured cases on GaN and SiC, ten of this method's conduction edges were within about 0.8 eV, as often high as low. MgO's was about 3 eV too low, and that of an oxide of Al and Ti 1.5 eV too high. So a change in the barrier for electrons between insulators was no better than predicting none.", "caveats": ["By our own rule, a cell is partly crystallised if its cations' strongest Bragg peak is over half a perfect crystal's. Glassy ones have 0.15 to 0.4 of it, and some lie between.", "The hybrid's gaps of these glasses can miss those of real films by about 2 eV either way. Silica's is 9.9 eV against a measured 8.9 (Afanas'ev and Stesmans, 2000), and MgO's barriers on GaN are 2.3 eV for holes and 0.1 for electrons, against a measured 1.2 and 2.8 (Supardan and colleagues, 2019)."], "quench_ps": 13.8, "partly_crystallised": false, "strongest_bragg_peak_of_the_cations": 0.206, "barriers_ev": {"electrons": -0.822, "holes": 2.513}, "r2scan_gap_at_one_k_point_ev": 1.934, "largest_force_left_ev_angstrom": 0.104, "structure_from_learned_potential": {"lattice_angstrom": [[9.228, 5.328, 0.0], [-9.228, 5.328, 0.0], [0.0, 0.0, 45.295]], "sites_fractional": [["Si", 0.9961, 0.4949, 0.6055], ["Si", 0.1652, 0.836, 0.604], ["Si", 0.0005, 0.0001, 0.6044], ["Si", 0.1667, 0.3326, 0.6045], ["Si", 0.3295, 0.6686, 0.6061], ["Si", 0.3335, 0.1678, 0.606], ["Si", 0.4979, 0.5026, 0.6054], ["Si", 0.6663, 0.8367, 0.6059], ["Si", 0.4996, 0.0054, 0.6069], ["Si", 0.6682, 0.3336, 0.6042], ["Si", 0.8335, 0.6682, 0.6056], ["Si", 0.8333, 0.1656, 0.6054], ["C", 0.1628, 0.6657, 0.5918], ["C", 0.3333, 0.0025, 0.5913], ["C", 0.1678, 0.1664, 0.5913], ["C", 0.3311, 0.5022, 0.5913], ["C", 0.498, 0.8357, 0.5925], ["C", 0.4995, 0.3342, 0.5918], ["C", 0.6668, 0.6691, 0.5919], ["C", 0.8339, 0.0005, 0.5913], ["C", 0.6677, 0.1664, 0.5912], ["C", 0.8334, 0.5015, 0.5913], ["C", 0.9982, 0.8337, 0.5907], ["C", 0.9991, 0.3316, 0.5909], ["Si", 0.166, 0.6662, 0.5498], ["Si", 0.3337, 0.0007, 0.5497], ["Si", 0.1671, 0.1664, 0.5495], ["Si", 0.3329, 0.5008, 0.5497], ["Si", 0.4995, 0.8339, 0.5502], ["Si", 0.4996, 0.3333, 0.5498], ["Si", 0.6667, 0.6671, 0.5499], ["Si", 0.8332, 0.0001, 0.5496], ["Si", 0.6667, 0.1661, 0.5497], ["Si", 0.8335, 0.5004, 0.5496], ["Si", 0.9994, 0.8332, 0.5492], ["Si", 0.9996, 0.333, 0.5494], ["C", 0.1667, 0.5, 0.5357], ["C", 0.3333, 0.8333, 0.5357], ["C", 0.1667, 1.0, 0.5357], ["C", 0.3333, 0.3333, 0.5357], ["C", 0.5, 0.6667, 0.5357], ["C", 0.5, 0.1667, 0.5357], ["C", 0.6667, 0.5, 0.5357], ["C", 0.8333, 0.8333, 0.5357], ["C", 0.6667, 1.0, 0.5357], ["C", 0.8333, 0.3333, 0.5357], ["C", 0.0, 0.6667, 0.5357], ["C", 0.0, 0.1667, 0.5357], ["Si", 0.1667, 0.5, 0.4938], ["Si", 0.3333, 0.8333, 0.4938], ["Si", 0.1667, 1.0, 0.4938], ["Si", 0.3333, 0.3333, 0.4938], ["Si", 0.5, 0.6667, 0.4938], ["Si", 0.5, 0.1667, 0.4938], ["Si", 0.6667, 0.5, 0.4938], ["Si", 0.8333, 0.8333, 0.4938], ["Si", 0.6667, 1.0, 0.4938], ["Si", 0.8333, 0.3333, 0.4938], ["Si", 0.0, 0.6667, 0.4938], ["Si", 0.0, 0.1667, 0.4938], ["C", 0.1667, 0.6667, 0.4799], ["C", 0.3333, 0.0, 0.4799], ["C", 0.1667, 0.1667, 0.4799], ["C", 0.3333, 0.5, 0.4799], ["C", 0.5, 0.8333, 0.4799], ["C", 0.5, 0.3333, 0.4799], ["C", 0.6667, 0.6667, 0.4799], ["C", 0.8333, 0.0, 0.4799], ["C", 0.6667, 0.1667, 0.4799], ["C", 0.8333, 0.5, 0.4799], ["C", 0.0, 0.8333, 0.4799], ["C", 0.0, 0.3333, 0.4799], ["Si", 0.1667, 0.6667, 0.4382], ["Si", 0.3333, 0.0, 0.4382], ["Si", 0.1667, 0.1667, 0.4382], ["Si", 0.3333, 0.5, 0.4382], ["Si", 0.5, 0.8333, 0.4382], ["Si", 0.5, 0.3333, 0.4382], ["Si", 0.6667, 0.6667, 0.4382], ["Si", 0.8333, 0.0, 0.4382], ["Si", 0.6667, 0.1667, 0.4382], ["Si", 0.8333, 0.5, 0.4382], ["Si", 0.0, 0.8333, 0.4382], ["Si", 0.0, 0.3333, 0.4382], ["C", 1.0, 0.5, 0.4245], ["C", 0.1667, 0.8333, 0.4245], ["C", 0.0, 0.0, 0.4245], ["C", 0.1667, 0.3333, 0.4245], ["C", 0.3333, 0.6667, 0.4245], ["C", 0.3333, 0.1667, 0.4245], ["C", 0.5, 0.5, 0.4245], ["C", 0.6667, 0.8333, 0.4245], ["C", 0.5, 1.0, 0.4245], ["C", 0.6667, 0.3333, 0.4245], ["C", 0.8333, 0.6667, 0.4245], ["C", 0.8333, 0.1667, 0.4245], ["Si", 1.0, 0.5, 0.3827], ["Si", 0.1667, 0.8333, 0.3827], ["Si", 0.0, 0.0, 0.3827], ["Si", 0.1667, 0.3333, 0.3827], ["Si", 0.3333, 0.6667, 0.3827], ["Si", 0.3333, 0.1667, 0.3827], ["Si", 0.5, 0.5, 0.3827], ["Si", 0.6667, 0.8333, 0.3827], ["Si", 0.5, 1.0, 0.3827], ["Si", 0.6667, 0.3333, 0.3827], ["Si", 0.8333, 0.6667, 0.3827], ["Si", 0.8333, 0.1667, 0.3827], ["C", 0.1667, 0.6667, 0.3687], ["C", 0.3333, 0.0, 0.3687], ["C", 0.1667, 0.1667, 0.3687], ["C", 0.3333, 0.5, 0.3687], ["C", 0.5, 0.8333, 0.3687], ["C", 0.5, 0.3333, 0.3687], ["C", 0.6667, 0.6667, 0.3687], ["C", 0.8333, 0.0, 0.3687], ["C", 0.6667, 0.1667, 0.3687], ["C", 0.8333, 0.5, 0.3687], ["C", 0.0, 0.8333, 0.3687], ["C", 0.0, 0.3333, 0.3687], ["H", 0.1667, 0.6667, 0.3451], ["H", 0.3333, 0.0, 0.3451], ["H", 0.1667, 0.1667, 0.3451], ["H", 0.3333, 0.5, 0.3451], ["H", 0.5, 0.8333, 0.3451], ["H", 0.5, 0.3333, 0.3451], ["H", 0.6667, 0.6667, 0.3451], ["H", 0.8333, 0.0, 0.3451], ["H", 0.6667, 0.1667, 0.3451], ["H", 0.8333, 0.5, 0.3451], ["H", 0.0, 0.8333, 0.3451], ["H", 0.0, 0.3333, 0.3451], ["Si", 0.0, 0.5015, 0.9991], ["Si", 0.1655, 0.838, 0.001], ["Si", 0.998, 0.0002, 0.9999], ["Si", 0.1723, 0.34, 0.9979], ["Si", 0.3312, 0.6715, 0.0002], ["Si", 0.3386, 0.1753, 0.9982], ["Si", 0.5047, 0.5048, 0.0009], ["Si", 0.6614, 0.8324, 0.0004], ["Si", 0.5001, 0.0017, 0.9998], ["Si", 0.6688, 0.3341, 0.0], ["Si", 0.8357, 0.6672, 0.0006], ["Si", 0.8347, 0.1687, 0.9993], ["C", 0.164, 0.6689, 0.0138], ["C", 0.3344, 0.0054, 0.0132], ["C", 0.168, 0.1701, 0.0119], ["C", 0.3355, 0.5049, 0.0135], ["C", 0.4977, 0.8351, 0.0144], ["C", 0.503, 0.3368, 0.014], ["C", 0.6693, 0.67, 0.0142], ["C", 0.8314, 0.0009, 0.0133], ["C", 0.6679, 0.1671, 0.0137], ["C", 0.8342, 0.4997, 0.0139], ["C", 0.0, 0.8362, 0.0146], ["C", 0.0029, 0.3354, 0.0127], ["Si", 0.1659, 0.6667, 0.0555], ["Si", 0.3336, 0.0014, 0.0552], ["Si", 0.1671, 0.1675, 0.0547], ["Si", 0.3334, 0.5007, 0.0553], ["Si", 0.4994, 0.8336, 0.0557], ["Si", 0.5005, 0.3337, 0.0555], ["Si", 0.6671, 0.6672, 0.0557], ["Si", 0.8329, 0.0003, 0.0553], ["Si", 0.6669, 0.1665, 0.0554], ["Si", 0.8336, 0.4997, 0.0555], ["Si", 0.0001, 0.834, 0.0559], ["Si", 0.0007, 0.3336, 0.0549], ["C", 0.1667, 0.5, 0.0694], ["C", 0.3333, 0.8333, 0.0694], ["C", 0.1667, 1.0, 0.0694], ["C", 0.3333, 0.3333, 0.0694], ["C", 0.5, 0.6667, 0.0694], ["C", 0.5, 0.1667, 0.0694], ["C", 0.6667, 0.5, 0.0694], ["C", 0.8333, 0.8333, 0.0694], ["C", 0.6667, 1.0, 0.0694], ["C", 0.8333, 0.3333, 0.0694], ["C", 0.0, 0.6667, 0.0694], ["C", 0.0, 0.1667, 0.0694], ["Si", 0.1667, 0.5, 0.1112], ["Si", 0.3333, 0.8333, 0.1112], ["Si", 0.1667, 1.0, 0.1112], ["Si", 0.3333, 0.3333, 0.1112], ["Si", 0.5, 0.6667, 0.1112], ["Si", 0.5, 0.1667, 0.1112], ["Si", 0.6667, 0.5, 0.1112], ["Si", 0.8333, 0.8333, 0.1112], ["Si", 0.6667, 1.0, 0.1112], ["Si", 0.8333, 0.3333, 0.1112], ["Si", 0.0, 0.6667, 0.1112], ["Si", 0.0, 0.1667, 0.1112], ["C", 0.1667, 0.6667, 0.1251], ["C", 0.3333, 0.0, 0.1251], ["C", 0.1667, 0.1667, 0.1251], ["C", 0.3333, 0.5, 0.1251], ["C", 0.5, 0.8333, 0.1251], ["C", 0.5, 0.3333, 0.1251], ["C", 0.6667, 0.6667, 0.1251], ["C", 0.8333, 0.0, 0.1251], ["C", 0.6667, 0.1667, 0.1251], ["C", 0.8333, 0.5, 0.1251], ["C", 0.0, 0.8333, 0.1251], ["C", 0.0, 0.3333, 0.1251], ["Si", 0.1667, 0.6667, 0.1668], ["Si", 0.3333, 0.0, 0.1668], ["Si", 0.1667, 0.1667, 0.1668], ["Si", 0.3333, 0.5, 0.1668], ["Si", 0.5, 0.8333, 0.1668], ["Si", 0.5, 0.3333, 0.1668], ["Si", 0.6667, 0.6667, 0.1668], ["Si", 0.8333, 0.0, 0.1668], ["Si", 0.6667, 0.1667, 0.1668], ["Si", 0.8333, 0.5, 0.1668], ["Si", 0.0, 0.8333, 0.1668], ["Si", 0.0, 0.3333, 0.1668], ["C", 1.0, 0.5, 0.1805], ["C", 0.1667, 0.8333, 0.1805], ["C", 0.0, 0.0, 0.1805], ["C", 0.1667, 0.3333, 0.1805], ["C", 0.3333, 0.6667, 0.1805], ["C", 0.3333, 0.1667, 0.1805], ["C", 0.5, 0.5, 0.1805], ["C", 0.6667, 0.8333, 0.1805], ["C", 0.5, 1.0, 0.1805], ["C", 0.6667, 0.3333, 0.1805], ["C", 0.8333, 0.6667, 0.1805], ["C", 0.8333, 0.1667, 0.1805], ["Si", 1.0, 0.5, 0.2224], ["Si", 0.1667, 0.8333, 0.2224], ["Si", 0.0, 0.0, 0.2224], ["Si", 0.1667, 0.3333, 0.2224], ["Si", 0.3333, 0.6667, 0.2224], ["Si", 0.3333, 0.1667, 0.2224], ["Si", 0.5, 0.5, 0.2224], ["Si", 0.6667, 0.8333, 0.2224], ["Si", 0.5, 1.0, 0.2224], ["Si", 0.6667, 0.3333, 0.2224], ["Si", 0.8333, 0.6667, 0.2224], ["Si", 0.8333, 0.1667, 0.2224], ["C", 0.1667, 0.6667, 0.2363], ["C", 0.3333, 0.0, 0.2363], ["C", 0.1667, 0.1667, 0.2363], ["C", 0.3333, 0.5, 0.2363], ["C", 0.5, 0.8333, 0.2363], ["C", 0.5, 0.3333, 0.2363], ["C", 0.6667, 0.6667, 0.2363], ["C", 0.8333, 0.0, 0.2363], ["C", 0.6667, 0.1667, 0.2363], ["C", 0.8333, 0.5, 0.2363], ["C", 0.0, 0.8333, 0.2363], ["C", 0.0, 0.3333, 0.2363], ["H", 0.1667, 0.6667, 0.2599], ["H", 0.3333, 0.0, 0.2599], ["H", 0.1667, 0.1667, 0.2599], ["H", 0.3333, 0.5, 0.2599], ["H", 0.5, 0.8333, 0.2599], ["H", 0.5, 0.3333, 0.2599], ["H", 0.6667, 0.6667, 0.2599], ["H", 0.8333, 0.0, 0.2599], ["H", 0.6667, 0.1667, 0.2599], ["H", 0.8333, 0.5, 0.2599], ["H", 0.0, 0.8333, 0.2599], ["H", 0.0, 0.3333, 0.2599], ["Ga", 0.2027, 0.7766, 0.8764], ["O", 0.0374, 0.6751, 0.6827], ["Ga", 0.3258, 0.8752, 0.9422], ["O", 0.2381, 0.9623, 0.8637], ["Ga", 0.9809, 0.8215, 0.6671], ["O", 0.2184, 0.0111, 0.7545], ["O", 0.2181, 0.219, 0.9059], ["O", 0.7095, 0.2585, 0.9133], ["O", 0.8979, 0.0511, 0.9011], ["O", 0.3062, 0.684, 0.7748], ["O", 0.7604, 0.7741, 0.9214], ["O", 0.0042, 0.9961, 0.6414], ["Ga", 0.1974, 0.4815, 0.7739], ["O", 0.8289, 0.3437, 0.8474], ["O", 0.689, 0.5483, 0.8577], ["Ga", 0.0256, 0.4505, 0.8507], ["Ga", 0.2614, 0.8341, 0.763], ["Ga", 0.8465, 0.8629, 0.886], ["O", 0.4981, 0.6132, 0.6973], ["Ga", 0.5318, 0.2232, 0.9349], ["O", 0.4976, 0.0262, 0.6425], ["O", 0.6034, 0.7573, 0.7536], ["O", 0.0388, 0.384, 0.9149], ["O", 0.5066, 0.3686, 0.9145], ["O", 0.9974, 0.1658, 0.6862], ["Ga", 0.2257, 0.0496, 0.8994], ["O", 0.8445, 0.1632, 0.6423], ["Ga", 0.8644, 0.332, 0.9402], ["O", 0.2979, 0.4552, 0.7427], ["O", 0.6785, 0.3257, 0.964], ["O", 0.6563, 0.7903, 0.8673], ["O", 0.8336, 0.4501, 0.7091], ["Ga", 0.2093, 0.5448, 0.9345], ["Ga", 0.4507, 0.4467, 0.6773], ["O", 0.1599, 0.8461, 0.9643], ["O", 0.5999, 0.0415, 0.8014], ["Ga", 0.3224, 0.7247, 0.8157], ["O", 0.5454, 0.1574, 0.7016], ["O", 0.0018, 0.4936, 0.9625], ["O", 0.3655, 0.8156, 0.6935], ["Ga", 0.923, 0.145, 0.7718], ["O", 0.4916, 0.5165, 0.6403], ["O", 0.3584, 0.7802, 0.8562], ["O", 0.3364, 0.1744, 0.6435], ["Ga", 0.6733, 0.2292, 0.8733], ["O", 0.0869, 0.3128, 0.8585], ["O", 0.2817, 0.2938, 0.6931], ["Ga", 0.5229, 0.1249, 0.7776], ["O", 0.4534, 0.965, 0.751], ["O", 0.8861, 0.8188, 0.7472], ["O", 0.5826, 0.391, 0.6854], ["Ga", 0.5566, 0.8779, 0.8548], ["O", 0.1953, 0.3602, 0.9616], ["Ga", 0.7775, 0.6452, 0.7694], ["O", 0.6467, 0.8281, 0.9643], ["O", 0.9813, 0.984, 0.9636], ["Ga", 0.8158, 0.9995, 0.6683], ["O", 0.3222, 0.6795, 0.6425], ["Ga", 0.0305, 0.5575, 0.7167], ["Ga", 0.5241, 0.3966, 0.8734], ["Ga", 0.4917, 0.5771, 0.7367], ["O", 0.3853, 0.548, 0.9208], ["O", 0.9288, 0.8327, 0.8531], ["O", 0.9815, 0.469, 0.6416], ["O", 0.4262, 0.4738, 0.8493], ["Ga", 0.6327, 0.9006, 0.7827], ["Mg", 0.8168, 0.9862, 0.9416], ["Ga", 0.0716, 0.895, 0.7294], ["O", 0.5136, 0.5098, 0.9648], ["O", 0.8335, 0.0107, 0.8054], ["O", 0.6565, 0.94, 0.6971], ["O", 0.675, 0.3323, 0.6401], ["Ga", 0.2172, 0.1574, 0.7773], ["O", 0.1009, 0.4444, 0.6961], ["Ga", 0.7576, 0.8754, 0.7256], ["Mg", 0.8218, 0.4964, 0.6661], ["Ga", 0.2471, 0.3911, 0.8331], ["O", 0.3603, 0.2046, 0.9621], ["O", 0.1257, 0.9702, 0.6912], ["O", 0.3918, 0.1637, 0.7979], ["Ga", 0.512, 0.9779, 0.7114], ["O", 0.1117, 0.0344, 0.8103], ["O", 0.1598, 0.3177, 0.6405], ["Ga", 0.0149, 0.3299, 0.6621], ["O", 0.6706, 0.8536, 0.6418], ["Ga", 0.0539, 0.2321, 0.8969], ["O", 0.622, 0.5092, 0.746], ["O", 0.0329, 0.4551, 0.7523], ["Ga", 0.6101, 0.6495, 0.8379], ["O", 0.2286, 0.3321, 0.7949], ["O", 0.7637, 0.0242, 0.7506], ["O", 0.8653, 0.5575, 0.7909], ["Ga", 0.5166, 0.1946, 0.6628], ["O", 0.1602, 0.8451, 0.64], ["O", 0.1056, 0.7386, 0.7382], ["Ga", 0.5762, 0.6645, 0.9376], ["O", 0.2555, 0.8537, 0.805], ["O", 0.8403, 0.8568, 0.6896], ["Ga", 0.9792, 0.8232, 0.9448], ["Ga", 0.1581, 0.1399, 0.6685], ["O", 0.2339, 0.7268, 0.9142], ["O", 0.5086, 0.2265, 0.8624], ["Ga", 0.6451, 0.3577, 0.7219], ["Ga", 0.1497, 0.3175, 0.7168], ["O", 0.5275, 0.7684, 0.8166], ["Mg", 0.7806, 0.1557, 0.8251], ["O", 0.838, 0.1671, 0.9624], ["O", 0.6747, 0.0646, 0.8618], ["O", 0.492, 0.999, 0.9637], ["Ga", 0.3499, 0.3593, 0.9374], ["O", 0.0417, 0.6263, 0.8591], ["O", 0.0807, 0.1773, 0.7496], ["O", 0.8479, 0.6665, 0.9651], ["O", 0.0484, 0.8839, 0.9082], ["O", 0.6726, 0.2841, 0.7586], ["Ga", 0.9172, 0.9082, 0.8183], ["Ga", 0.2688, 0.0134, 0.8242], ["Mg", 0.5018, 0.7614, 0.671], ["O", 0.3207, 0.6867, 0.9642], ["O", 0.1817, 0.5235, 0.8213], ["O", 0.9111, 0.2816, 0.7946], ["O", 0.8462, 0.6697, 0.642], ["Ga", 0.863, 0.4007, 0.774], ["Ga", 0.2226, 0.7529, 0.6662], ["O", 0.758, 0.7189, 0.8064], ["Mg", 0.8708, 0.6172, 0.8372], ["O", 0.3782, 0.0442, 0.9181]]}, "structure_after_r2scan": {"lattice_angstrom": [[9.228, 5.328, 0.0], [-9.228, 5.328, 0.0], [0.0, 0.0, 45.295]], "sites_fractional": [["Si", 0.9965, 0.4931, 0.6053], ["Si", 0.1654, 0.8345, 0.604], ["Si", 0.0004, 0.9985, 0.6042], ["Si", 0.1669, 0.331, 0.6044], ["Si", 0.3299, 0.6671, 0.6059], ["Si", 0.3335, 0.1663, 0.6059], ["Si", 0.498, 0.5013, 0.6054], ["Si", 0.6664, 0.8348, 0.6058], ["Si", 0.4993, 0.0036, 0.6067], ["Si", 0.6682, 0.3323, 0.6042], ["Si", 0.8337, 0.6662, 0.6054], ["Si", 0.8329, 0.1638, 0.6054], ["C", 0.1629, 0.6645, 0.5918], ["C", 0.3331, 0.0008, 0.5913], ["C", 0.1676, 0.165, 0.5914], ["C", 0.3313, 0.5006, 0.5914], ["C", 0.4985, 0.8343, 0.5925], ["C", 0.4996, 0.3332, 0.5919], ["C", 0.6669, 0.6673, 0.592], ["C", 0.8337, 0.999, 0.5914], ["C", 0.6676, 0.1653, 0.5913], ["C", 0.8335, 0.4998, 0.5913], ["C", 0.9984, 0.8325, 0.5908], ["C", 0.9994, 0.33, 0.591], ["Si", 0.1658, 0.6659, 0.5498], ["Si", 0.3337, 0.0005, 0.5496], ["Si", 0.1671, 0.1662, 0.5495], ["Si", 0.3328, 0.5004, 0.5497], ["Si", 0.4996, 0.8337, 0.5502], ["Si", 0.4996, 0.3331, 0.5498], ["Si", 0.6667, 0.6669, 0.5499], ["Si", 0.8332, 0.9998, 0.5496], ["Si", 0.6668, 0.1659, 0.5497], ["Si", 0.8334, 0.5001, 0.5495], ["Si", 0.9994, 0.833, 0.5492], ["Si", 0.9997, 0.3327, 0.5494], ["C", 0.1667, 0.5, 0.5357], ["C", 0.3333, 0.8333, 0.5357], ["C", 0.1667, 1.0, 0.5357], ["C", 0.3333, 0.3333, 0.5357], ["C", 0.5, 0.6667, 0.5357], ["C", 0.5, 0.1667, 0.5357], ["C", 0.6667, 0.5, 0.5357], ["C", 0.8333, 0.8333, 0.5357], ["C", 0.6667, 1.0, 0.5357], ["C", 0.8333, 0.3333, 0.5357], ["C", 0.0, 0.6667, 0.5357], ["C", 0.0, 0.1667, 0.5357], ["Si", 0.1667, 0.5, 0.4938], ["Si", 0.3333, 0.8333, 0.4938], ["Si", 0.1667, 1.0, 0.4938], ["Si", 0.3333, 0.3333, 0.4938], ["Si", 0.5, 0.6667, 0.4938], ["Si", 0.5, 0.1667, 0.4938], ["Si", 0.6667, 0.5, 0.4938], ["Si", 0.8333, 0.8333, 0.4938], ["Si", 0.6667, 1.0, 0.4938], ["Si", 0.8333, 0.3333, 0.4938], ["Si", 0.0, 0.6667, 0.4938], ["Si", 0.0, 0.1667, 0.4938], ["C", 0.1667, 0.6667, 0.4799], ["C", 0.3333, 0.0, 0.4799], ["C", 0.1667, 0.1667, 0.4799], ["C", 0.3333, 0.5, 0.4799], ["C", 0.5, 0.8333, 0.4799], ["C", 0.5, 0.3333, 0.4799], ["C", 0.6667, 0.6667, 0.4799], ["C", 0.8333, 0.0, 0.4799], ["C", 0.6667, 0.1667, 0.4799], ["C", 0.8333, 0.5, 0.4799], ["C", 0.0, 0.8333, 0.4799], ["C", 0.0, 0.3333, 0.4799], ["Si", 0.1667, 0.6667, 0.4382], ["Si", 0.3333, 0.0, 0.4382], ["Si", 0.1667, 0.1667, 0.4382], ["Si", 0.3333, 0.5, 0.4382], ["Si", 0.5, 0.8333, 0.4382], ["Si", 0.5, 0.3333, 0.4382], ["Si", 0.6667, 0.6667, 0.4382], ["Si", 0.8333, 0.0, 0.4382], ["Si", 0.6667, 0.1667, 0.4382], ["Si", 0.8333, 0.5, 0.4382], ["Si", 0.0, 0.8333, 0.4382], ["Si", 0.0, 0.3333, 0.4382], ["C", 1.0, 0.5, 0.4245], ["C", 0.1667, 0.8333, 0.4245], ["C", 0.0, 0.0, 0.4245], ["C", 0.1667, 0.3333, 0.4245], ["C", 0.3333, 0.6667, 0.4245], ["C", 0.3333, 0.1667, 0.4245], ["C", 0.5, 0.5, 0.4245], ["C", 0.6667, 0.8333, 0.4245], ["C", 0.5, 1.0, 0.4245], ["C", 0.6667, 0.3333, 0.4245], ["C", 0.8333, 0.6667, 0.4245], ["C", 0.8333, 0.1667, 0.4245], ["Si", 1.0, 0.5, 0.3827], ["Si", 0.1667, 0.8333, 0.3827], ["Si", 0.0, 0.0, 0.3827], ["Si", 0.1667, 0.3333, 0.3827], ["Si", 0.3333, 0.6667, 0.3827], ["Si", 0.3333, 0.1667, 0.3827], ["Si", 0.5, 0.5, 0.3827], ["Si", 0.6667, 0.8333, 0.3827], ["Si", 0.5, 1.0, 0.3827], ["Si", 0.6667, 0.3333, 0.3827], ["Si", 0.8333, 0.6667, 0.3827], ["Si", 0.8333, 0.1667, 0.3827], ["C", 0.1667, 0.6667, 0.3687], ["C", 0.3333, 0.0, 0.3687], ["C", 0.1667, 0.1667, 0.3687], ["C", 0.3333, 0.5, 0.3687], ["C", 0.5, 0.8333, 0.3687], ["C", 0.5, 0.3333, 0.3687], ["C", 0.6667, 0.6667, 0.3687], ["C", 0.8333, 0.0, 0.3687], ["C", 0.6667, 0.1667, 0.3687], ["C", 0.8333, 0.5, 0.3687], ["C", 0.0, 0.8333, 0.3687], ["C", 0.0, 0.3333, 0.3687], ["H", 0.1667, 0.6667, 0.3451], ["H", 0.3333, 0.0, 0.3451], ["H", 0.1667, 0.1667, 0.3451], ["H", 0.3333, 0.5, 0.3451], ["H", 0.5, 0.8333, 0.3451], ["H", 0.5, 0.3333, 0.3451], ["H", 0.6667, 0.6667, 0.3451], ["H", 0.8333, 0.0, 0.3451], ["H", 0.6667, 0.1667, 0.3451], ["H", 0.8333, 0.5, 0.3451], ["H", 0.0, 0.8333, 0.3451], ["H", 0.0, 0.3333, 0.3451], ["Si", 0.9998, 0.4992, 0.999], ["Si", 0.1654, 0.8358, 0.0012], ["Si", 0.9977, 0.9983, 0.9999], ["Si", 0.1721, 0.3377, 0.9979], ["Si", 0.3313, 0.6699, 0.0002], ["Si", 0.3381, 0.1726, 0.9985], ["Si", 0.5044, 0.5025, 0.0009], ["Si", 0.6607, 0.8303, 0.0005], ["Si", 0.4999, 0.0004, 0.9998], ["Si", 0.6687, 0.3323, 0.9999], ["Si", 0.8351, 0.6651, 0.0005], ["Si", 0.8342, 0.166, 0.9994], ["C", 0.164, 0.6669, 0.0137], ["C", 0.3342, 0.0034, 0.0133], ["C", 0.1675, 0.168, 0.0118], ["C", 0.3355, 0.5033, 0.0133], ["C", 0.4976, 0.8338, 0.0142], ["C", 0.5028, 0.3349, 0.0139], ["C", 0.669, 0.6682, 0.0141], ["C", 0.8311, 0.9988, 0.0132], ["C", 0.6676, 0.1655, 0.0136], ["C", 0.8341, 0.4982, 0.0137], ["C", 0.9998, 0.8344, 0.0145], ["C", 0.0026, 0.3334, 0.0126], ["Si", 0.1656, 0.6663, 0.0555], ["Si", 0.3336, 0.0011, 0.0553], ["Si", 0.167, 0.1671, 0.0547], ["Si", 0.3334, 0.5006, 0.0553], ["Si", 0.4994, 0.8333, 0.0557], ["Si", 0.5006, 0.3334, 0.0555], ["Si", 0.6671, 0.6669, 0.0557], ["Si", 0.8327, 0.9998, 0.0553], ["Si", 0.6668, 0.1662, 0.0554], ["Si", 0.8335, 0.4994, 0.0554], ["Si", 0.9999, 0.8335, 0.0558], ["Si", 0.0006, 0.3333, 0.0549], ["C", 0.1667, 0.5, 0.0694], ["C", 0.3333, 0.8333, 0.0694], ["C", 0.1667, 1.0, 0.0694], ["C", 0.3333, 0.3333, 0.0694], ["C", 0.5, 0.6667, 0.0694], ["C", 0.5, 0.1667, 0.0694], ["C", 0.6667, 0.5, 0.0694], ["C", 0.8333, 0.8333, 0.0694], ["C", 0.6667, 1.0, 0.0694], ["C", 0.8333, 0.3333, 0.0694], ["C", 0.0, 0.6667, 0.0694], ["C", 0.0, 0.1667, 0.0694], ["Si", 0.1667, 0.5, 0.1112], ["Si", 0.3333, 0.8333, 0.1112], ["Si", 0.1667, 1.0, 0.1112], ["Si", 0.3333, 0.3333, 0.1112], ["Si", 0.5, 0.6667, 0.1112], ["Si", 0.5, 0.1667, 0.1112], ["Si", 0.6667, 0.5, 0.1112], ["Si", 0.8333, 0.8333, 0.1112], ["Si", 0.6667, 1.0, 0.1112], ["Si", 0.8333, 0.3333, 0.1112], ["Si", 0.0, 0.6667, 0.1112], ["Si", 0.0, 0.1667, 0.1112], ["C", 0.1667, 0.6667, 0.1251], ["C", 0.3333, 0.0, 0.1251], ["C", 0.1667, 0.1667, 0.1251], ["C", 0.3333, 0.5, 0.1251], ["C", 0.5, 0.8333, 0.1251], ["C", 0.5, 0.3333, 0.1251], ["C", 0.6667, 0.6667, 0.1251], ["C", 0.8333, 0.0, 0.1251], ["C", 0.6667, 0.1667, 0.1251], ["C", 0.8333, 0.5, 0.1251], ["C", 0.0, 0.8333, 0.1251], ["C", 0.0, 0.3333, 0.1251], ["Si", 0.1667, 0.6667, 0.1668], ["Si", 0.3333, 0.0, 0.1668], ["Si", 0.1667, 0.1667, 0.1668], ["Si", 0.3333, 0.5, 0.1668], ["Si", 0.5, 0.8333, 0.1668], ["Si", 0.5, 0.3333, 0.1668], ["Si", 0.6667, 0.6667, 0.1668], ["Si", 0.8333, 0.0, 0.1668], ["Si", 0.6667, 0.1667, 0.1668], ["Si", 0.8333, 0.5, 0.1668], ["Si", 0.0, 0.8333, 0.1668], ["Si", 0.0, 0.3333, 0.1668], ["C", 1.0, 0.5, 0.1805], ["C", 0.1667, 0.8333, 0.1805], ["C", 0.0, 0.0, 0.1805], ["C", 0.1667, 0.3333, 0.1805], ["C", 0.3333, 0.6667, 0.1805], ["C", 0.3333, 0.1667, 0.1805], ["C", 0.5, 0.5, 0.1805], ["C", 0.6667, 0.8333, 0.1805], ["C", 0.5, 1.0, 0.1805], ["C", 0.6667, 0.3333, 0.1805], ["C", 0.8333, 0.6667, 0.1805], ["C", 0.8333, 0.1667, 0.1805], ["Si", 1.0, 0.5, 0.2224], ["Si", 0.1667, 0.8333, 0.2224], ["Si", 0.0, 0.0, 0.2224], ["Si", 0.1667, 0.3333, 0.2224], ["Si", 0.3333, 0.6667, 0.2224], ["Si", 0.3333, 0.1667, 0.2224], ["Si", 0.5, 0.5, 0.2224], ["Si", 0.6667, 0.8333, 0.2224], ["Si", 0.5, 1.0, 0.2224], ["Si", 0.6667, 0.3333, 0.2224], ["Si", 0.8333, 0.6667, 0.2224], ["Si", 0.8333, 0.1667, 0.2224], ["C", 0.1667, 0.6667, 0.2363], ["C", 0.3333, 0.0, 0.2363], ["C", 0.1667, 0.1667, 0.2363], ["C", 0.3333, 0.5, 0.2363], ["C", 0.5, 0.8333, 0.2363], ["C", 0.5, 0.3333, 0.2363], ["C", 0.6667, 0.6667, 0.2363], ["C", 0.8333, 0.0, 0.2363], ["C", 0.6667, 0.1667, 0.2363], ["C", 0.8333, 0.5, 0.2363], ["C", 0.0, 0.8333, 0.2363], ["C", 0.0, 0.3333, 0.2363], ["H", 0.1667, 0.6667, 0.2599], ["H", 0.3333, 0.0, 0.2599], ["H", 0.1667, 0.1667, 0.2599], ["H", 0.3333, 0.5, 0.2599], ["H", 0.5, 0.8333, 0.2599], ["H", 0.5, 0.3333, 0.2599], ["H", 0.6667, 0.6667, 0.2599], ["H", 0.8333, 0.0, 0.2599], ["H", 0.6667, 0.1667, 0.2599], ["H", 0.8333, 0.5, 0.2599], ["H", 0.0, 0.8333, 0.2599], ["H", 0.0, 0.3333, 0.2599], ["Ga", 0.2014, 0.7643, 0.8764], ["O", 0.0382, 0.6701, 0.6828], ["Ga", 0.3247, 0.8655, 0.9427], ["O", 0.2351, 0.9497, 0.8638], ["Ga", 0.9835, 0.8183, 0.6663], ["O", 0.2148, 0.9994, 0.7544], ["O", 0.2167, 0.2093, 0.906], ["O", 0.7048, 0.2422, 0.9138], ["O", 0.8969, 0.0431, 0.9006], ["O", 0.3037, 0.6731, 0.7744], ["O", 0.7541, 0.7678, 0.921], ["O", 0.0039, 0.9929, 0.6414], ["Ga", 0.1946, 0.4703, 0.7739], ["O", 0.8272, 0.3274, 0.8481], ["O", 0.6898, 0.5355, 0.8577], ["Ga", 0.0237, 0.4367, 0.8505], ["Ga", 0.2597, 0.8245, 0.7628], ["Ga", 0.8473, 0.8536, 0.8863], ["O", 0.4958, 0.6054, 0.6976], ["Ga", 0.5281, 0.2096, 0.9359], ["O", 0.4965, 0.0229, 0.6425], ["O", 0.6014, 0.7452, 0.7534], ["O", 0.0363, 0.3751, 0.9149], ["O", 0.5043, 0.3554, 0.9145], ["O", 0.9966, 0.1599, 0.6863], ["Ga", 0.2229, 0.0389, 0.8995], ["O", 0.8445, 0.1599, 0.6424], ["Ga", 0.8612, 0.3253, 0.9407], ["O", 0.2946, 0.444, 0.7428], ["O", 0.6783, 0.3223, 0.9637], ["O", 0.6585, 0.7793, 0.8663], ["O", 0.8321, 0.4442, 0.709], ["Ga", 0.2062, 0.5354, 0.9354], ["Ga", 0.4481, 0.4401, 0.677], ["O", 0.1603, 0.8422, 0.9643], ["O", 0.5976, 0.0283, 0.8011], ["Ga", 0.32, 0.7126, 0.8153], ["O", 0.5488, 0.1508, 0.7012], ["O", 0.0016, 0.489, 0.9622], ["O", 0.3652, 0.8097, 0.6932], ["Ga", 0.9205, 0.1324, 0.7721], ["O", 0.4919, 0.5145, 0.6406], ["O", 0.3549, 0.7659, 0.8559], ["O", 0.3354, 0.1711, 0.6435], ["Ga", 0.6696, 0.2135, 0.8738], ["O", 0.0892, 0.3035, 0.8589], ["O", 0.2795, 0.288, 0.6931], ["Ga", 0.5219, 0.1134, 0.7775], ["O", 0.451, 0.956, 0.7505], ["O", 0.8836, 0.8056, 0.7467], ["O", 0.5771, 0.3816, 0.6858], ["Ga", 0.553, 0.8614, 0.8546], ["O", 0.1958, 0.3571, 0.9615], ["Ga", 0.7758, 0.6329, 0.7692], ["O", 0.6448, 0.8244, 0.9642], ["O", 0.9806, 0.9801, 0.9636], ["Ga", 0.8162, 0.9936, 0.6679], ["O", 0.3224, 0.6758, 0.6423], ["Ga", 0.0294, 0.5497, 0.7166], ["Ga", 0.5248, 0.3846, 0.8736], ["Ga", 0.4885, 0.565, 0.7367], ["O", 0.383, 0.5405, 0.9209], ["O", 0.9267, 0.8201, 0.8532], ["O", 0.9824, 0.4663, 0.6415], ["O", 0.4272, 0.4613, 0.8491], ["Ga", 0.6308, 0.8874, 0.7826], ["Mg", 0.8155, 0.9801, 0.9415], ["Ga", 0.0696, 0.8847, 0.7288], ["O", 0.5134, 0.5046, 0.9646], ["O", 0.8326, 0.9988, 0.8056], ["O", 0.6566, 0.932, 0.6971], ["O", 0.6751, 0.3303, 0.6403], ["Ga", 0.2149, 0.1452, 0.7774], ["O", 0.0983, 0.4366, 0.6962], ["Ga", 0.7555, 0.864, 0.7252], ["Mg", 0.8248, 0.4937, 0.6657], ["Ga", 0.2478, 0.3806, 0.8331], ["O", 0.3594, 0.1985, 0.9622], ["O", 0.1258, 0.9652, 0.6912], ["O", 0.3903, 0.1508, 0.7977], ["Ga", 0.5121, 0.9704, 0.711], ["O", 0.1097, 0.0201, 0.8102], ["O", 0.1596, 0.3146, 0.6406], ["Ga", 0.014, 0.3249, 0.6617], ["O", 0.6707, 0.8501, 0.6418], ["Ga", 0.0536, 0.2241, 0.8974], ["O", 0.6185, 0.4969, 0.7462], ["O", 0.0305, 0.4441, 0.7522], ["Ga", 0.6107, 0.6358, 0.8378], ["O", 0.2292, 0.3197, 0.795], ["O", 0.7626, 0.011, 0.7508], ["O", 0.8633, 0.5454, 0.7908], ["Ga", 0.517, 0.1908, 0.6626], ["O", 0.1598, 0.8417, 0.6401], ["O", 0.103, 0.7284, 0.7383], ["Ga", 0.5733, 0.6593, 0.9382], ["O", 0.2536, 0.8421, 0.8049], ["O", 0.8405, 0.85, 0.6894], ["Ga", 0.9832, 0.8209, 0.9457], ["Ga", 0.1583, 0.1352, 0.6681], ["O", 0.2314, 0.7172, 0.9143], ["O", 0.5084, 0.215, 0.8617], ["Ga", 0.6433, 0.3474, 0.7216], ["Ga", 0.1454, 0.3076, 0.7167], ["O", 0.5245, 0.7548, 0.8162], ["Mg", 0.7769, 0.1412, 0.8253], ["O", 0.8375, 0.1618, 0.9625], ["O", 0.6677, 0.0484, 0.8616], ["O", 0.4912, 0.998, 0.9635], ["Ga", 0.3511, 0.3528, 0.9377], ["O", 0.0417, 0.6132, 0.8587], ["O", 0.0783, 0.1668, 0.7497], ["O", 0.8473, 0.6643, 0.9649], ["O", 0.0439, 0.8757, 0.9083], ["O", 0.6711, 0.2729, 0.7584], ["Ga", 0.9154, 0.8953, 0.8183], ["Ga", 0.268, 0.0014, 0.8244], ["Mg", 0.5013, 0.7539, 0.6707], ["O", 0.3213, 0.6837, 0.9639], ["O", 0.1804, 0.5106, 0.8207], ["O", 0.9073, 0.2686, 0.7947], ["O", 0.847, 0.6664, 0.6419], ["Ga", 0.8609, 0.3886, 0.7738], ["Ga", 0.2231, 0.7485, 0.6657], ["O", 0.7566, 0.7066, 0.8061], ["Mg", 0.8711, 0.6061, 0.8373], ["O", 0.3742, 0.0326, 0.9181]]}, "definitions": "The barrier for holes is the channel's valence edge less the insulator's, and that for electrons is the insulator's conduction edge less the channel's. By our own rule, the glass's valence edge passes over one filled level for every 20 anions, which in oxides usually puts it 0.2 to 0.7 eV under the highest, and with nitrogen can put it further. Its conduction edge passes over up to as many empty levels that are spread over fewer than ten atoms.", "run_times": ["r²SCAN and HSE06 on the channel's crystal (8 atoms): 8 s on 16 vCPUs (Intel Xeon).", "melt, quench and vibrations of the glass with PET-MAD, 6 runs (125 atoms): 1,055 to 1,255 s each on 4 vCPUs (Intel Xeon).", "r²SCAN relaxation of the glass in the DFT code, 6 runs (125 atoms): 165 to 654 s each on 16 vCPUs (AMD EPYC, Intel Xeon).", "levels of the glass in the DFT code, once with HSE06 and twice with dielectric-dependent PBE0, 6 runs (125 atoms): 412 to 789 s each on 16 vCPUs (AMD EPYC, Intel Xeon).", "melt and quench of the insulator on the channel with PET-MAD, 10 runs (295 atoms): 1,247 to 1,895 s each on 16 vCPUs (AMD EPYC, Intel Xeon).", "r²SCAN relaxation of the stack in the DFT code, 10 runs (391 atoms): 173 to 507 s each on 16 vCPUs (AMD EPYC, Intel Xeon)."]}